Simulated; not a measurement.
{"series": "A free film of polar orthorhombic (Pca2₁) ZrO2 with (101) faces, 8 layers of cations thick, at its crystal's own lattice, with n × (H2O taken up) on each face of the cell, with 1 × (H⁺ taken off on the polarisation's positive face and H⁺ added on its negative one) in the cell", "what_changes": "the number n", "about": "These values are gathered from the members' own records, and the series may have further members that aren't given here. A pair of members is compared in the methods that have both. The methods disagree on it if two put it in opposite orders, each by more than any stated margin, and it's otherwise too close to tell if one is within that margin. Signs are counted likewise. A percentage is null where the mean size is within the margin. Agreement between methods doesn't show that they're right.", "quantities": [{"quantity": "the mean surface energy of its two faces, against free H2O at 0 K, in J/m²", "methods_and_checks": ["Single points, in VASP unless another code is named, on r²SCAN+rVV10 structures that the learned potential PET-MAD searched, at 0 K with static nuclei. One-shot HSE06 is HSE06's energy and levels on r²SCAN+rVV10's orbitals, without self-consistency. It hasn't been checked against measurements. A search with twice the effort, from another seed, found a lower form, by over 0.02 J/m², in 3 of 34 films with an ending or moved ions that keep their phase. The largest gain was 0.09 J/m², or 8% of their mean surface energy. The records give the forms so found, but a film with no such start may have missed as much."], "members": [{"member": "n = 1", "note": "The bare film that its change counts from is only metastable, 0.24 J/m² over one that has left the phase, in r²SCAN+rVV10.", "r²SCAN+rVV10": 1.017, "r²SCAN": 0.849, "PBEsol": 0.806, "LDA": 0.888, "one-shot HSE06": 0.83}, {"member": "n = 2", "note": "The bare film that its change counts from is only metastable, 0.24 J/m² over one that has left the phase, in r²SCAN+rVV10.", "r²SCAN+rVV10": 0.337, "r²SCAN": 0.215, "PBEsol": 0.193, "LDA": 0.13, "one-shot HSE06": 0.231}, {"member": "n = 3", "note": "The bare film that its change counts from is only metastable, 0.24 J/m² over one that has left the phase, in r²SCAN+rVV10.", "r²SCAN+rVV10": -0.106, "r²SCAN": -0.152, "PBEsol": -0.187, "LDA": -0.439, "one-shot HSE06": -0.031}, {"member": "n = 4", "note": "The bare film that its change counts from is only metastable, 0.24 J/m² over one that has left the phase, in r²SCAN+rVV10. Some of its molecules are on no cation, and its levels depend on how those are turned, so they aren't compared.", "r²SCAN+rVV10": -0.521, "r²SCAN": -0.503, "PBEsol": -0.594, "LDA": -1.045, "one-shot HSE06": -0.301}], "agreement": {"margin": 0.02, "all methods": {"on_each_member's_sign": {"agree": 4, "disagree": 0}, "on_each_pair's_order": {"agree": 6, "disagree": 0}}, "r²SCAN against r²SCAN+rVV10": {"on_each_member's_sign": {"agree": 4, "disagree": 0}, "on_each_pair's_order": {"agree": 6, "disagree": 0}, "mean_difference": -0.0795, "mean_absolute_difference_as_percent_of_the_mean_size": 17.9, "mean_absolute_difference_in_changes_between_members_as_percent_of_their_mean_size": 12.5}, "PBEsol against r²SCAN+rVV10": {"on_each_member's_sign": {"agree": 4, "disagree": 0}, "on_each_pair's_order": {"agree": 6, "disagree": 0}, "mean_difference": -0.127, "mean_absolute_difference_as_percent_of_the_mean_size": 25.7, "mean_absolute_difference_in_changes_between_members_as_percent_of_their_mean_size": 9.4}, "LDA against r²SCAN+rVV10": {"on_each_member's_sign": {"agree": 4, "disagree": 0}, "on_each_pair's_order": {"agree": 6, "disagree": 0}, "mean_difference": -0.298, "mean_absolute_difference_as_percent_of_the_mean_size": 60.2, "mean_absolute_difference_in_changes_between_members_as_percent_of_their_mean_size": 25.9}, "one-shot HSE06 against r²SCAN+rVV10": {"on_each_member's_sign": {"agree": 4, "disagree": 0}, "on_each_pair's_order": {"agree": 6, "disagree": 0}, "mean_difference": 0.0005, "mean_absolute_difference_as_percent_of_the_mean_size": 29.7, "mean_absolute_difference_in_changes_between_members_as_percent_of_their_mean_size": 27.7}}}, {"quantity": "the film's energy over the compound's usual crystal, against free H2O at 0 K, in meV per cation", "methods_and_checks": ["Single points, in VASP unless another code is named, on r²SCAN+rVV10 structures that the learned potential PET-MAD searched, at 0 K with static nuclei. One-shot HSE06 is HSE06's energy and levels on r²SCAN+rVV10's orbitals, without self-consistency. It hasn't been checked against measurements. A search with twice the effort, from another seed, found a lower form, by over 0.02 J/m², in 3 of 34 films with an ending or moved ions that keep their phase. The largest gain was 0.09 J/m², or 8% of their mean surface energy. The records give the forms so found, but a film with no such start may have missed as much."], "members": [{"member": "n = 1", "note": "The bare film that its change counts from is only metastable, 0.24 J/m² over one that has left the phase, in r²SCAN+rVV10.", "r²SCAN+rVV10": 329.1, "r²SCAN": 295.6, "PBEsol": 285.5, "LDA": 297.1, "one-shot HSE06": 302.6}, {"member": "n = 2", "note": "The bare film that its change counts from is only metastable, 0.24 J/m² over one that has left the phase, in r²SCAN+rVV10.", "r²SCAN+rVV10": 132.2, "r²SCAN": 112.2, "PBEsol": 108.2, "LDA": 77.7, "one-shot HSE06": 129.1}, {"member": "n = 3", "note": "The bare film that its change counts from is only metastable, 0.24 J/m² over one that has left the phase, in r²SCAN+rVV10.", "r²SCAN+rVV10": 4.2, "r²SCAN": 6.1, "PBEsol": -1.9, "LDA": -86.9, "one-shot HSE06": 53.3}, {"member": "n = 4", "note": "The bare film that its change counts from is only metastable, 0.24 J/m² over one that has left the phase, in r²SCAN+rVV10. Some of its molecules are on no cation, and its levels depend on how those are turned, so they aren't compared.", "r²SCAN+rVV10": -115.9, "r²SCAN": -95.5, "PBEsol": -119.5, "LDA": -262.2, "one-shot HSE06": -24.7}], "agreement": {"margin": 3.0, "all methods": {"on_each_member's_sign": {"agree": 3, "disagree": 1}, "on_each_pair's_order": {"agree": 6, "disagree": 0}}, "r²SCAN against r²SCAN+rVV10": {"on_each_member's_sign": {"agree": 4, "disagree": 0}, "on_each_pair's_order": {"agree": 6, "disagree": 0}, "mean_difference": -7.8, "mean_absolute_difference_as_percent_of_the_mean_size": 13.0, "mean_absolute_difference_in_changes_between_members_as_percent_of_their_mean_size": 12.5}, "PBEsol against r²SCAN+rVV10": {"on_each_member's_sign": {"agree": 3, "disagree": 0, "too_close_to_tell": 1}, "on_each_pair's_order": {"agree": 6, "disagree": 0}, "mean_difference": -19.3, "mean_absolute_difference_as_percent_of_the_mean_size": 13.3, "mean_absolute_difference_in_changes_between_members_as_percent_of_their_mean_size": 9.4}, "LDA against r²SCAN+rVV10": {"on_each_member's_sign": {"agree": 3, "disagree": 1}, "on_each_pair's_order": {"agree": 6, "disagree": 0}, "mean_difference": -81.0, "mean_absolute_difference_as_percent_of_the_mean_size": 55.7, "mean_absolute_difference_in_changes_between_members_as_percent_of_their_mean_size": 25.9}, "one-shot HSE06 against r²SCAN+rVV10": {"on_each_member's_sign": {"agree": 4, "disagree": 0}, "on_each_pair's_order": {"agree": 6, "disagree": 0}, "mean_difference": 27.7, "mean_absolute_difference_as_percent_of_the_mean_size": 29.2, "mean_absolute_difference_in_changes_between_members_as_percent_of_their_mean_size": 27.7}}}, {"quantity": "the film's gap, in eV", "methods_and_checks": ["Single points, in VASP unless another code is named, on r²SCAN+rVV10 structures that the learned potential PET-MAD searched, at 0 K with static nuclei. One-shot HSE06 is HSE06's energy and levels on r²SCAN+rVV10's orbitals, without self-consistency. The crystals' ionisation energies in HSE06, one-shot or self-consistent, against 9 from photoemission on oxides and GaN: 7% off on average (our mark is 10%), and 3 are too large in size; the changes between them are 71% off (mark 50%), and 24 of 27 go the right way. This missed our marks. A search with twice the effort, from another seed, found a lower form, by over 0.02 J/m², in 3 of 34 films with an ending or moved ions that keep their phase. The largest gain was 0.09 J/m², or 8% of their mean surface energy. The records give the forms so found, but a film with no such start may have missed as much. With hydrogen on the faces, the levels depend on which of several nearly tied arrangements is lowest. In 33 of our first 94 watered films with several forms, those within 0.1 eV of each other differed by over 0.5 eV in the vacuum's step, and by up to 1.9 eV, or 30% of an ionisation energy. One-shot gaps are wider than self-consistent ones by 10% in TiO2, 32% in CeO2, and within 5% of them in our other compounds that had both."], "members": [{"member": "n = 1", "note": "The bare film that its change counts from is only metastable, 0.24 J/m² over one that has left the phase, in r²SCAN+rVV10.", "r²SCAN+rVV10": 4.2, "one-shot HSE06": 5.38}, {"member": "n = 2", "note": "The bare film that its change counts from is only metastable, 0.24 J/m² over one that has left the phase, in r²SCAN+rVV10.", "r²SCAN+rVV10": 4.35, "one-shot HSE06": 5.56}, {"member": "n = 3", "note": "The bare film that its change counts from is only metastable, 0.24 J/m² over one that has left the phase, in r²SCAN+rVV10.", "r²SCAN+rVV10": 4.45, "one-shot HSE06": 5.39}, {"member": "n = 4", "note": "The bare film that its change counts from is only metastable, 0.24 J/m² over one that has left the phase, in r²SCAN+rVV10. Some of its molecules are on no cation, and its levels depend on how those are turned, so they aren't compared."}], "agreement": {"margin": 0.05, "one-shot HSE06 against r²SCAN+rVV10": {"on_each_member's_sign": {"agree": 3, "disagree": 0}, "on_each_pair's_order": {"agree": 1, "disagree": 1, "too_close_to_tell": 1}, "mean_difference": 1.11, "mean_absolute_difference_as_percent_of_the_mean_size": 25.6, "mean_absolute_difference_in_changes_between_members_as_percent_of_their_mean_size": 108.0}}}, {"quantity": "the crystal's ionisation energy through the film's faces, as their mean, in eV", "methods_and_checks": ["Single points, in VASP unless another code is named, on r²SCAN+rVV10 structures that the learned potential PET-MAD searched, at 0 K with static nuclei. One-shot HSE06 is HSE06's energy and levels on r²SCAN+rVV10's orbitals, without self-consistency. The crystals' ionisation energies in HSE06, one-shot or self-consistent, against 9 from photoemission on oxides and GaN: 7% off on average (our mark is 10%), and 3 are too large in size; the changes between them are 71% off (mark 50%), and 24 of 27 go the right way. This missed our marks. A search with twice the effort, from another seed, found a lower form, by over 0.02 J/m², in 3 of 34 films with an ending or moved ions that keep their phase. The largest gain was 0.09 J/m², or 8% of their mean surface energy. The records give the forms so found, but a film with no such start may have missed as much. With hydrogen on the faces, the levels depend on which of several nearly tied arrangements is lowest. In 33 of our first 94 watered films with several forms, those within 0.1 eV of each other differed by over 0.5 eV in the vacuum's step, and by up to 1.9 eV, or 30% of an ionisation energy. One-shot gaps are wider than self-consistent ones by 10% in TiO2, 32% in CeO2, and within 5% of them in our other compounds that had both."], "members": [{"member": "n = 1", "note": "The bare film that its change counts from is only metastable, 0.24 J/m² over one that has left the phase, in r²SCAN+rVV10.", "r²SCAN+rVV10": 6.45, "one-shot HSE06": 7.19}, {"member": "n = 2", "note": "The bare film that its change counts from is only metastable, 0.24 J/m² over one that has left the phase, in r²SCAN+rVV10.", "r²SCAN+rVV10": 6.18, "one-shot HSE06": 6.92}, {"member": "n = 3", "note": "The bare film that its change counts from is only metastable, 0.24 J/m² over one that has left the phase, in r²SCAN+rVV10.", "r²SCAN+rVV10": 5.59, "one-shot HSE06": 6.34}, {"member": "n = 4", "note": "The bare film that its change counts from is only metastable, 0.24 J/m² over one that has left the phase, in r²SCAN+rVV10. Some of its molecules are on no cation, and its levels depend on how those are turned, so they aren't compared."}], "agreement": {"margin": 0.05, "one-shot HSE06 against r²SCAN+rVV10": {"on_each_member's_sign": {"agree": 3, "disagree": 0}, "on_each_pair's_order": {"agree": 3, "disagree": 0}, "mean_difference": 0.743, "mean_absolute_difference_as_percent_of_the_mean_size": 12.2, "mean_absolute_difference_in_changes_between_members_as_percent_of_their_mean_size": 1.2}}}, {"quantity": "the energy of the change from the bare film, against free H2O at 0 K, in eV for the whole cell", "methods_and_checks": ["Single points, in VASP unless another code is named, on r²SCAN+rVV10 structures that the learned potential PET-MAD searched, at 0 K with static nuclei. One-shot HSE06 is HSE06's energy and levels on r²SCAN+rVV10's orbitals, without self-consistency. It hasn't been checked against measurements. A search with twice the effort, from another seed, found a lower form, by over 0.02 J/m², in 3 of 34 films with an ending or moved ions that keep their phase. The largest gain was 0.09 J/m², or 8% of their mean surface energy. The records give the forms so found, but a film with no such start may have missed as much."], "members": [{"member": "n = 1", "note": "The bare film that its change counts from is only metastable, 0.24 J/m² over one that has left the phase, in r²SCAN+rVV10.", "r²SCAN+rVV10": -5.211, "r²SCAN": -4.87, "PBEsol": -4.526, "LDA": -5.251, "one-shot HSE06": -4.396}, {"member": "n = 2", "note": "The bare film that its change counts from is only metastable, 0.24 J/m² over one that has left the phase, in r²SCAN+rVV10.", "r²SCAN+rVV10": -8.361, "r²SCAN": -7.804, "PBEsol": -7.363, "LDA": -8.762, "one-shot HSE06": -7.172}, {"member": "n = 3", "note": "The bare film that its change counts from is only metastable, 0.24 J/m² over one that has left the phase, in r²SCAN+rVV10.", "r²SCAN+rVV10": -10.409, "r²SCAN": -9.502, "PBEsol": -9.124, "LDA": -11.395, "one-shot HSE06": -8.384}, {"member": "n = 4", "note": "The bare film that its change counts from is only metastable, 0.24 J/m² over one that has left the phase, in r²SCAN+rVV10. Some of its molecules are on no cation, and its levels depend on how those are turned, so they aren't compared.", "r²SCAN+rVV10": -12.33, "r²SCAN": -11.127, "PBEsol": -11.005, "LDA": -14.199, "one-shot HSE06": -9.633}], "agreement": {"margin": 0.03, "all methods": {"on_each_member's_sign": {"agree": 4, "disagree": 0}, "on_each_pair's_order": {"agree": 6, "disagree": 0}}, "r²SCAN against r²SCAN+rVV10": {"on_each_member's_sign": {"agree": 4, "disagree": 0}, "on_each_pair's_order": {"agree": 6, "disagree": 0}, "mean_difference": 0.752, "mean_absolute_difference_as_percent_of_the_mean_size": 8.3, "mean_absolute_difference_in_changes_between_members_as_percent_of_their_mean_size": 12.5}, "PBEsol against r²SCAN+rVV10": {"on_each_member's_sign": {"agree": 4, "disagree": 0}, "on_each_pair's_order": {"agree": 6, "disagree": 0}, "mean_difference": 1.07, "mean_absolute_difference_as_percent_of_the_mean_size": 11.8, "mean_absolute_difference_in_changes_between_members_as_percent_of_their_mean_size": 9.4}, "LDA against r²SCAN+rVV10": {"on_each_member's_sign": {"agree": 4, "disagree": 0}, "on_each_pair's_order": {"agree": 6, "disagree": 0}, "mean_difference": -0.824, "mean_absolute_difference_as_percent_of_the_mean_size": 9.1, "mean_absolute_difference_in_changes_between_members_as_percent_of_their_mean_size": 25.9}, "one-shot HSE06 against r²SCAN+rVV10": {"on_each_member's_sign": {"agree": 4, "disagree": 0}, "on_each_pair's_order": {"agree": 6, "disagree": 0}, "mean_difference": 1.68, "mean_absolute_difference_as_percent_of_the_mean_size": 18.5, "mean_absolute_difference_in_changes_between_members_as_percent_of_their_mean_size": 27.7}}}, {"quantity": "the mean surface stress, in N/m", "methods_and_checks": ["Single points, in VASP unless another code is named, on r²SCAN+rVV10 structures that the learned potential PET-MAD searched, at 0 K with static nuclei. One-shot HSE06 is HSE06's energy and levels on r²SCAN+rVV10's orbitals, without self-consistency. It hasn't been checked against measurements. A search with twice the effort, from another seed, found a lower form, by over 0.02 J/m², in 3 of 34 films with an ending or moved ions that keep their phase. The largest gain was 0.09 J/m², or 8% of their mean surface energy. The records give the forms so found, but a film with no such start may have missed as much."], "members": [{"member": "n = 1", "note": "The bare film that its change counts from is only metastable, 0.24 J/m² over one that has left the phase, in r²SCAN+rVV10.", "r²SCAN+rVV10": 2.63}, {"member": "n = 2", "note": "The bare film that its change counts from is only metastable, 0.24 J/m² over one that has left the phase, in r²SCAN+rVV10.", "r²SCAN+rVV10": 1.03}, {"member": "n = 3", "note": "The bare film that its change counts from is only metastable, 0.24 J/m² over one that has left the phase, in r²SCAN+rVV10.", "r²SCAN+rVV10": 0.93}, {"member": "n = 4", "note": "The bare film that its change counts from is only metastable, 0.24 J/m² over one that has left the phase, in r²SCAN+rVV10. Some of its molecules are on no cation, and its levels depend on how those are turned, so they aren't compared.", "r²SCAN+rVV10": 0.4}]}, {"quantity": "the vacuum's level beside the polarisation's negative face, over that beside its positive one, in eV", "methods_and_checks": ["Single points, in VASP unless another code is named, on r²SCAN+rVV10 structures that the learned potential PET-MAD searched, at 0 K with static nuclei. One-shot HSE06 is HSE06's energy and levels on r²SCAN+rVV10's orbitals, without self-consistency. It hasn't been checked against measurements. A search with twice the effort, from another seed, found a lower form, by over 0.02 J/m², in 3 of 34 films with an ending or moved ions that keep their phase. The largest gain was 0.09 J/m², or 8% of their mean surface energy. The records give the forms so found, but a film with no such start may have missed as much. With hydrogen on the faces, the levels depend on which of several nearly tied arrangements is lowest. In 33 of our first 94 watered films with several forms, those within 0.1 eV of each other differed by over 0.5 eV in the vacuum's step, and by up to 1.9 eV, or 30% of an ionisation energy."], "members": [{"member": "n = 1", "note": "The bare film that its change counts from is only metastable, 0.24 J/m² over one that has left the phase, in r²SCAN+rVV10.", "r²SCAN+rVV10": 0.43, "r²SCAN": 0.44, "PBEsol": 0.39, "LDA": 0.37}, {"member": "n = 2", "note": "The bare film that its change counts from is only metastable, 0.24 J/m² over one that has left the phase, in r²SCAN+rVV10.", "r²SCAN+rVV10": -1.01, "r²SCAN": -1.01, "PBEsol": -0.92, "LDA": -0.91}, {"member": "n = 3", "note": "The bare film that its change counts from is only metastable, 0.24 J/m² over one that has left the phase, in r²SCAN+rVV10.", "r²SCAN+rVV10": 0.25, "r²SCAN": 0.25, "PBEsol": 0.27, "LDA": 0.3}], "agreement": {"margin": 0.05, "all methods": {"on_each_member's_sign": {"agree": 3, "disagree": 0}, "on_each_pair's_order": {"agree": 3, "disagree": 0}}, "r²SCAN against r²SCAN+rVV10": {"on_each_member's_sign": {"agree": 3, "disagree": 0}, "on_each_pair's_order": {"agree": 3, "disagree": 0}, "mean_difference": 0.00333, "mean_absolute_difference_as_percent_of_the_mean_size": 0.6, "mean_absolute_difference_in_changes_between_members_as_percent_of_their_mean_size": 0.7}, "PBEsol against r²SCAN+rVV10": {"on_each_member's_sign": {"agree": 3, "disagree": 0}, "on_each_pair's_order": {"agree": 3, "disagree": 0}, "mean_difference": 0.0233, "mean_absolute_difference_as_percent_of_the_mean_size": 8.9, "mean_absolute_difference_in_changes_between_members_as_percent_of_their_mean_size": 9.0}, "LDA against r²SCAN+rVV10": {"on_each_member's_sign": {"agree": 3, "disagree": 0}, "on_each_pair's_order": {"agree": 3, "disagree": 0}, "mean_difference": 0.03, "mean_absolute_difference_as_percent_of_the_mean_size": 12.4, "mean_absolute_difference_in_changes_between_members_as_percent_of_their_mean_size": 11.1}}}, {"quantity": "the polar shift in the film's middle, as a percentage of the crystal's", "methods_and_checks": ["Single points, in VASP unless another code is named, on r²SCAN+rVV10 structures that the learned potential PET-MAD searched, at 0 K with static nuclei. One-shot HSE06 is HSE06's energy and levels on r²SCAN+rVV10's orbitals, without self-consistency. It hasn't been checked against measurements. A search with twice the effort, from another seed, found a lower form, by over 0.02 J/m², in 3 of 34 films with an ending or moved ions that keep their phase. The largest gain was 0.09 J/m², or 8% of their mean surface energy. The records give the forms so found, but a film with no such start may have missed as much. With hydrogen on the faces, the levels depend on which of several nearly tied arrangements is lowest. In 33 of our first 94 watered films with several forms, those within 0.1 eV of each other differed by over 0.5 eV in the vacuum's step, and by up to 1.9 eV, or 30% of an ionisation energy."], "members": [{"member": "n = 1", "note": "The bare film that its change counts from is only metastable, 0.24 J/m² over one that has left the phase, in r²SCAN+rVV10.", "r²SCAN+rVV10": 113.0}, {"member": "n = 2", "note": "The bare film that its change counts from is only metastable, 0.24 J/m² over one that has left the phase, in r²SCAN+rVV10.", "r²SCAN+rVV10": 104.0}, {"member": "n = 3", "note": "The bare film that its change counts from is only metastable, 0.24 J/m² over one that has left the phase, in r²SCAN+rVV10.", "r²SCAN+rVV10": 107.0}, {"member": "n = 4", "note": "The bare film that its change counts from is only metastable, 0.24 J/m² over one that has left the phase, in r²SCAN+rVV10. Some of its molecules are on no cation, and its levels depend on how those are turned, so they aren't compared.", "r²SCAN+rVV10": 106.0}]}]}